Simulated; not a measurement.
{"property": "capture of carriers at a defect's level", "host": "β-Ga₂O₃", "formula": "Ga2O3", "space_group": "C2/m", "defect": "Ca on a site of Ga next to N on a site of O", "symbol": "Ca_Ga–N_O", "level": "(0/-1)", "lies_on": "site 2 of Ga's 2 kinds (6 O at a mean 2.00 Å in the crystal) and site 3 of O's 3 kinds (3 Ga at a mean 1.87 Å in the crystal)", "series": ["Capture at the levels of Ca_Ga–N_O in β-Ga₂O₃", "Capture at the (0/-1) level of Ca_Ga in β-Ga₂O₃, alone and with a neighbouring defect", "Capture at the (0/-1) level of N_O in β-Ga₂O₃, alone and with a neighbouring defect"], "method": "Every value is calculated by DFT, and not measured, in our plane-wave PAW DFT code. Each is under its method's name: the screened hybrid HSE06; DD-r²SCAN, which is r²SCAN with a share of 1/ε∞ = 0.265 of unscreened exact exchange; the middle-range hybrid HISS; or plain r²SCAN, whose gap is too narrow. The cell has 170 sites, on r²SCAN's lattice, with one mean-value k-point and smooth cutoffs centred on 510 eV (HSE06 and HISS) and 540 eV (DD-r²SCAN and r²SCAN). Each charge's start came from a search of many sites, shapes and spins in r²SCAN and HSE06, on an earlier build. HSE06 relaxed those starts. To find two states that a downhill path joins, one charge's structure is then given the other charge and relaxed. Each method relaxed both states at those spins, and followed each along the line through the minima, with closed shells kept unpolarised. Lower electronic states were searched for at both minima's structures, and not at the other points. The points take a looser SCF tolerance than the default, which moved a test's energy by under 0.2 meV. Where the carrier leaves its orbital on the defect, the difference of the two curves is extended as a straight line. Levels have Kumagai and Oba's correction (Phys. Rev. B 89, 195205), and count from that method's own band edges. The ions beyond the cell are added, as a second vibration that a point charge displaces, to the relaxation energies, Huang–Rhys factors, light, barriers and cross-sections. Cross-sections follow Alkauskas, Yan and Van de Walle (Phys. Rev. B 90, 075202), on each method's anharmonic curves. All take HSE06's electron–phonon coupling with the bands within 26 meV of the edge, uncorrected for the cell's charge, and a point charge's Sommerfeld factor at HSE06's harmonic mean mass. That analysis is by our own code. There is no spin–orbit coupling, dispersion term, vibrational entropy or narrowing of the gap by vibrations.", "lab_check": {"result": "This kind missed most of the marks that were set before it was compared with measurements. Only its levels passed. The figures are HSE06's, mostly for Si, Ge and GaN, and no gate oxide or silicon nitride was checked.", "levels": "Passed in HSE06 and DD-r²SCAN, and missed in the other two. 55 of 57 were found, and missed by 0.13 eV on average (10% of the gap), and by up to 0.67. DD-r²SCAN's missed by 0.13, HISS's by 0.18 and r²SCAN's by 0.28. Differences within a host missed by 0.14 eV, which is 90% of their mean size, though those over 0.2 eV had the right sign in 93% of pairs. The only three in oxides (Ga₂O₃ and ZnO) were all about 0.4 eV too shallow (34 to 71% of their depth). HSE06's gaps of GaN and AlN are 8% too narrow, and the other hybrids' 5 to 16% too wide. Oxides' gaps may be further off.", "relaxation_energies": "Missed. 20 were too large by 0.17 eV on average (53% of the measured mean), as an offset and not a factor, and the other hybrids' were larger still. In GaN about 0.07 eV of that comes from how the measured ones are defined. Changes within a host were good to 28%, and those over 0.1 eV had the right sign in 96% of pairs. Ten phonon energies were 37% too low, largely as they leave out the ions beyond the cell.", "light": "Missed. All 16 energies were too low, by 0.45 eV on average (17%; DD-r²SCAN's missed by 12% and HISS's by 11%) and by up to 1.3 in ZnO, though changes over 0.2 eV within a host all had the right sign. Ten widths in GaN were within 11% on average, but their order was unreliable.", "cross_sections": "Missed badly. 30 of 44 got a value. The 16 that release under three times their relaxation energy were off by a median factor of 10, and by up to 10⁵. The other 14 were off by a median factor of about 6,000, and by up to 10¹⁰ or more, nearly all too low, as were all 7 at attractive centres.", "barriers": "Missed. The cross-sections' own had a value for only 11, which missed by 0.02 eV on average, or as much as their size. Of the 16 classical barriers on the curves, 8 were under 0.1 eV, and the rest were 0.12 to 2.3 eV. So a high barrier or a small cross-section here doesn't show that the real capture is slow."}, "known_error": "A random sample, of 69 levels of 25 defects, was repeated in HSE06 in a cell about twice as large, at one k-point. In gaps over 2 eV the levels moved by 0.3% of the gap on average, the relaxation energies by 1.5% of their mean and the barriers by 5% of theirs. In narrower gaps those were 1.3%, 7% and 27%, the last mostly in a few cases. Cross-sections typically moved under twofold, but at worst by over 10⁵ (in Ge). By the later, fuller set of those repeats, about one in nine distances between the minima, and one in seven Huang–Rhys factors, moved by 10% or more. Searching 26 crossings in all coordinates changed their barriers by about 20% of their mean, and lowered 5 by over 0.1 eV. In a small cell, VASP's HSE06 repeated 172 sums of the two relaxation energies to 0.3% of their mean in the wider gaps, and to 0.5% in the narrower. In one more it ended in another electronic state, and was 55% higher. A barrier that rests on an extended curve is rough. Searching 61 defects again, with three times the random moves, found a lower state at 7 of their 183 stable charges (4%).", "definitions": "Q is the mass-weighted distance along the straight line from the higher charge's minimum (x = 0) to the lower's (x = 1). A charge's relaxation energy is its energy at the other's structure above its own minimum. Its phonon energy is from the cell's curvature along Q about that minimum, and its Huang–Rhys factor counts the phonons in its relaxation. A barrier on the curves is the least classical energy at which the two states meet, with the carrier at its band's edge. Tunnelling or a crossing off the line can make a real activation energy far lower, and a repulsive centre's field adds to it. Marcus's is (released − λ)²/4λ, for the mean relaxation energy λ, where the two are within twofold. A capture is inverted if it releases more than the final charge's relaxation energy. Light's energies are vertical ones, between the level and that band's edge. They're given where they lie in the gap and both charges keep the carrier on the defect, and don't show that it glows. A width is at half height, for a Gaussian. It takes one vibration along the line for all those in the cell, and so is narrower than they would give wherever soft and stiff ones both take part. A cross-section is for direct capture by many phonons alone, into one final structure, and is the coefficient over √(3kT/m), with the density-of-states mass. It leaves out capture through excited or hydrogen-like states, other vibrations, Auger capture and light, so a real one can be far larger. The carrier is taken to be in its band, though many oxides trap holes by themselves. A host's atom between the sites, with an empty site beside it, has sometimes just swung aside by about 1 Å, with its bonds whole. A small v is a vacancy.", "notes_with_values_in_HSE06_unless_they_name_another_method": ["In this host HSE06 traps a hole with no defect, about 0.24 eV from its band's edge. So a defect binds one only by as much as its level is deeper than that.", "Some of these results are doubtful; see the notes after them."], "band_gap_eV": {"HSE06": 4.21, "DD-r²SCAN": 5.54, "HISS": 5.39, "r²SCAN": 3.02}, "level_above_valence_band_eV": {"HSE06": 2.19, "DD-r²SCAN": 2.57, "HISS": 2.66, "r²SCAN": 1.16}, "distance_between_the_minima_u½Å": {"HSE06": 4.66, "DD-r²SCAN": 4.67, "HISS": 4.77, "r²SCAN": 4.47}, "longest_move_of_an_atom_Å": {"HSE06": 0.65, "DD-r²SCAN": 0.64, "HISS": 0.65, "r²SCAN": 0.62}, "part_of_each_relaxation_energy_from_ions_beyond_the_cell_eV": 0.3, "states": [{"charge": 0, "net_spin_μB": 0, "structure_in_HSE06": "One Ca lies on a 6-fold site of Ga, with 5 O at 2.18 to 2.34 Å and 1 N at 2.30 Å. One N lies 0.66 Å from a 3-fold site of O, with 1 O at 1.52 Å, 2 Ga at 1.92 Å and 1 Ca at 2.30 Å. Those two atoms are 2.30 Å apart.", "relaxation_energy_eV": {"HSE06": 2.27, "DD-r²SCAN": 2.3, "HISS": 2.54, "r²SCAN": 1.59}, "phonon_energy_meV": {"HSE06": 76, "DD-r²SCAN": 75, "HISS": 81, "r²SCAN": 67}, "Huang_Rhys_factor": {"HSE06": 30.0, "DD-r²SCAN": 31.0, "HISS": 32.0, "r²SCAN": 23.0}}, {"charge": -1, "net_spin_μB": 1, "structure_in_HSE06": "One Ca lies on a 6-fold site of Ga, with 5 O at 2.19 to 2.33 Å and 1 N at 2.23 Å. One N lies on a 3-fold site of O, with 2 Ga at 1.83 Å and 1 Ca at 2.23 Å. Those two atoms are 2.23 Å apart.", "relaxation_is_a_rough_one_from_an_extended_curve_in": "HSE06, DD-r²SCAN, HISS and r²SCAN", "relaxation_energy_eV": {"HSE06": 3.81, "DD-r²SCAN": 4.32, "HISS": 4.6, "r²SCAN": 3.38}, "phonon_energy_meV": {"HSE06": 30, "DD-r²SCAN": 32, "HISS": 32, "r²SCAN": 30}, "Huang_Rhys_factor": {"HSE06": 120.0, "DD-r²SCAN": 130.0, "HISS": 140.0, "r²SCAN": 110.0}}], "electron_capture": {"reaction": "Ca_Ga–N_O(0) + e⁻ → Ca_Ga–N_O(-1)", "centre": "neutral", "energy_released_eV": {"HSE06": 2.01, "DD-r²SCAN": 2.97, "HISS": 2.73, "r²SCAN": 1.86}, "barrier_rests_on_an_extended_curve_in": "DD-r²SCAN", "Marcus's_barrier_eV": {"HSE06": 0.09, "DD-r²SCAN": 0.01, "HISS": 0.05}, "absorbed_light_that_frees_the_carrier_eV": {"DD-r²SCAN": 5.27, "HISS": 5.28}, "direct_multiphonon_cross_section_at_300_K_cm²": {"HSE06": 6.5e-20, "DD-r²SCAN": 2.5e-17, "HISS": 5.3e-19, "r²SCAN": 6.3e-19}, "its_range_among_the_hybrids_in_decades": 2.6, "in_HSE06": {"coupling_eV_per_u½Å": 0.014, "coupling_taken_at": "Ca_Ga–N_O(-1)", "Sommerfeld_factor_at_300_K": 1.0, "coefficient_at_300_K_cm³_per_s": 1.5e-12, "cross_section_cm²": {"150 K": 2.3e-21, "450 K": 7.9e-19}, "its_activation_energy_near_300_K_eV": 0.17}}, "hole_capture": {"reaction": "Ca_Ga–N_O(-1) + h⁺ → Ca_Ga–N_O(0)", "centre": "attractive", "energy_released_eV": {"HSE06": 2.19, "DD-r²SCAN": 2.57, "HISS": 2.66, "r²SCAN": 1.16}, "barrier_on_the_curves_eV": {"HSE06": 0.0, "DD-r²SCAN": 0.04, "HISS": 0.01}, "Marcus's_barrier_eV": {"HSE06": 0.06, "DD-r²SCAN": 0.04, "HISS": 0.06}, "emitted_light_eV": {"DD-r²SCAN": 0.27, "HISS": 0.12}, "no_cross_section": "No usable electron–phonon coupling was obtained."}, "agreement_between_methods": {"the_level_lies": {"in the gap's upper half": "HSE06", "in the gap's lower half": "DD-r²SCAN, HISS and r²SCAN"}, "the_lower_barrier_on_the_curves_is": {"the hole's": "HSE06, DD-r²SCAN, HISS and r²SCAN"}, "the_electron's_capture_is": {"not inverted": "HSE06, DD-r²SCAN, HISS and r²SCAN"}, "the_hole's_capture_is": {"not inverted": "HSE06 and r²SCAN", "inverted": "DD-r²SCAN and HISS"}, "range_of_λ_among_the_hybrids_as_percent_of_its_mean": 16}, "atoms_in_HSE06": {"orbital_that_takes_the_carrier": "By Löwdin's projections at x = 0.5 and one k-point, which can make like atoms differ, it has 62% on N1 (mostly p) and 22% on O1 (mostly p), and 1% on the half of the atoms that is furthest from the defect.", "bonds_and_near_distances_that_change_most_Å_from_0_to_-1": ["O1–N1 1.516 → 2.708", "Ga5–O1 2.184 → 1.959", "Ga4–O1 2.047 → 1.853", "Ga3–O1 2.035 → 1.853", "Ga2–N1 1.921 → 1.831", "Ga1–N1 1.918 → 1.831"], "columns": "atom | place at x = 0, in Å from the defect's middle | move to x = 1, in Å | moments at x = 0 and 1, in μB | Bader charges likewise", "nearest_atoms": ["Ca1 | 1.13 0.00 -0.23 | -0.01 0.00 0.07 | 0.00 0.02 | 1.56 1.56", "N1 | -1.13 0.00 0.23 | 0.03 0.00 -0.65 | 0.00 0.77 | -0.94 -1.22", "O1 | -1.36 0.00 1.73 | -0.07 0.00 0.55 | 0.00 0.04 | -0.96 -1.33", "Ga1 | -1.94 1.54 -0.57 | -0.05 0.03 -0.13 | 0.00 0.04 | 1.90 1.91", "Ga2 | -1.94 -1.54 -0.58 | -0.05 -0.03 -0.12 | 0.00 0.04 | 1.90 1.91", "O2 | 1.51 -1.82 -1.36 | 0.00 0.02 0.02 | 0.00 0.00 | -1.37 -1.37", "O3 | 1.51 1.82 -1.35 | 0.00 -0.02 0.01 | 0.00 0.00 | -1.37 -1.37", "O4 | 3.12 -0.01 0.74 | 0.01 0.01 0.03 | 0.00 0.00 | -1.37 -1.37", "O5 | 0.94 -1.69 1.38 | -0.04 0.00 0.04 | 0.00 0.00 | -1.35 -1.36", "O6 | 0.93 1.69 1.39 | -0.03 0.01 0.03 | 0.00 0.00 | -1.35 -1.36", "Ga3 | -0.41 -1.59 2.56 | -0.06 0.06 0.07 | 0.00 0.00 | 1.96 1.98", "Ga4 | -0.41 1.60 2.58 | -0.06 -0.06 0.05 | 0.00 0.00 | 1.96 1.97", "Ga5 | -3.53 0.01 1.99 | 0.15 0.00 0.04 | 0.00 0.00 | 2.03 2.04", "O7 | -2.29 1.50 -2.37 | -0.11 0.06 -0.12 | 0.00 0.01 | -1.34 -1.34"]}, "curves_in_HSE06": {"columns": "x | Q in u½Å | the cell's energy in eV above its own minimum, of Ca_Ga–N_O(0) | of Ca_Ga–N_O(-1). Brackets mark a point that the curve leaves out, as one charge's electrons are changing their state there or before it, and a dash one that wasn't obtained.", "points": ["-0.31 | -1.46 | 2.678 | (5.377)", "-0.25 | -1.17 | 1.456 | (4.154)", "-0.18 | -0.84 | 0.620 | (3.317)", "-0.14 | -0.66 | 0.346 | (3.041)", "0.00 | 0.00 | 0.000 | (2.676)", "0.17 | 0.78 | 0.235 | 2.335", "0.33 | 1.55 | 0.671 | 1.351", "0.50 | 2.33 | 1.103 | 0.687", "0.67 | 3.11 | 1.463 | 0.284", "0.83 | 3.89 | 1.744 | 0.067", "1.00 | 4.66 | 1.972 | 0.000", "1.24 | 5.77 | 2.283 | 0.126", "1.52 | 7.11 | 2.747 | 0.590", "1.81 | 8.45 | 3.418 | 1.407", "2.10 | 9.80 | (4.376) | 2.621"]}, "host_crystal": {"primitive_cell_Å": ["0.0000 3.0398 0.0000", "-1.3888 0.0000 5.6410", "6.1283 -1.5199 0.0022"], "supercell_matrix": [[-2, -2, -1], [-4, 1, 0], [1, -1, -2]], "nearest_image_Å": 12.6, "means_over_directions_in_r²SCAN": {"optical_permittivity": 3.78, "static_permittivity": 11.0, "mean_longitudinal_optical_phonon_meV": 80}, "masses_of_one_band_and_valley_in_HSE06": {"electron": {"density_of_states": 0.27, "harmonic_mean": 0.27}, "hole": {"density_of_states": 3.7, "harmonic_mean": 3.6}}}, "notes_on_the_results": {"notes_with_values_in_HSE06_unless_they_name_another_method": ["This Ca_Ga–N_O(0) lies 0.03 eV above the lowest that was found at that charge, which lies on site 1 of O's 3 kinds (3 Ga at a mean 1.91 Å in the crystal) and site 2 of Ga's 2 kinds (6 O at a mean 2.00 Å in the crystal) and is no longer the defect as it's named. The level between the two charges' lowest states, which needs a change of site, is at 2.22 eV from the valence band's edge.", "Ca_Ga–N_O(0) is never the lowest charge if another defect of the same atoms counts at +1 (a negative U), by at least 0.02 eV: +1 and -1 are equal at 2.24 eV from the valence band's edge, though their lowest states and its own aren't all on one kind of site.", "At the other charge's structure Ca_Ga–N_O(0) has a lower electronic state than the one whose values are given: by 0.51 eV in HSE06 (net spin 2 μB), 0.81 eV in DD-r²SCAN (net spin 2 μB), 0.78 eV in HISS (net spin 2 μB) and 0.44 eV in r²SCAN (net spin 2 μB).", "In the search for starts this pair at -1 lay above its separated parts at every Fermi level, so there it isn't bound, and would last only while they can't move.", "In HSE06, DD-r²SCAN, HISS and r²SCAN an atom moves by over 0.6 Å, so one straight vibration describes the change only roughly."]}, "run_times": ["HSE06 relaxation and search for lower electronic states in our DFT code, 3 runs (170 atoms): 22 to 42 s each on one H100.", "HSE06 in our DFT code: both charges' relaxations, the points of both curves, and the searches for lower electronic states (170 atoms): 310 s on one H100.", "HSE06 relaxation of the perfect supercell, and band edges in the primitive cell, in our DFT code (170 atoms): 19 s on one H200.", "HSE06 electron–phonon couplings with the band edges in our DFT code (170 atoms): 124 s on one H100.", "DD-r²SCAN in our DFT code: both charges' relaxations, the points of both curves, and the searches for lower electronic states (170 atoms): 428 s on one H100.", "DD-r²SCAN relaxation of the perfect supercell, and band edges in the primitive cell, in our DFT code (170 atoms): 17 s on one H200.", "HISS in our DFT code: both charges' relaxations, the points of both curves, and the searches for lower electronic states (170 atoms): 305 s on one H100.", "HISS relaxation of the perfect supercell, and band edges in the primitive cell, in our DFT code (170 atoms): 51 s on one H200.", "r²SCAN in our DFT code: both charges' relaxations, the points of both curves, and the searches for lower electronic states (170 atoms): 1,258 s on 32 vCPUs (Intel Xeon 6975P-C).", "r²SCAN relaxation of the perfect supercell, and band edges in the primitive cell, in our DFT code (170 atoms): 20 s on 32 vCPUs (AMD EPYC)."]}